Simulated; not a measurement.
{"material": "amorphous SiO₂/largely crystalline HfO₂ with an oxide layer of 75% B and 25% Ag", "family": "dipole layers between amorphous silica and largely crystalline hafnia", "design": {"dopant": "Ag", "codopant": "B", "share": 75}, "added_cations_1e14_per_cm2": {"Ag": 1.81, "B": 5.44}, "method": "Learned potentials made this structure. NEP89 quenched the two films, and PET-MAD relaxed them, and then, with every mass set to 25 u, melted the middle of the stack at 5000 K, held it at 3200 K for 4.5 ps, cooled it to 1400 K in 9 ps and then to 100 K, and relaxed it. r²SCAN at 500 eV (PAW, Γ point, dipole correction) then relaxed it for up to 12 steps, towards 0.12 eV/Å. Atoms tagged 0 stayed where the potentials put them, and those tagged 2 moved as one body. The undoped stacks' and crystalline oxides' values were calculated beforehand in the DFT code, with the same PAW files. A threshold shift is the vacuum step of a blank, which is the same stack with a layer of HfO₂, less this stack's.", "check_against_measurements": "This method missed its check: for six elements, differences between mean shifts were 0.32 V off, where 0.25 was allowed and predicting no change gives 0.44. That supports a large change's direction, and not its size. The other quantities are unchecked. No measured shift was compared for Ag. No measured shift was compared for B.", "limits": "There is no silicon channel, gate metal or fixed charge, and the layer was put at the interface by hand. The potentials have no explicit long-range electrostatics. PET-MAD's energies favour large dipoles more than r²SCAN's do, so it probably exaggerates differences between layers. The slab's free faces can set its gap. The melt's height is fixed by an assumed volume for each oxide, which the added thickness mostly repeats.", "note": "This is one small glass. Its step scatters from glass to glass by 0.6 to 1.2 V, depending on the layer, so only the mean of many is a prediction. A state's shares are as the DFT code divides it among the atoms, and another division would give other shares.", "zero_of_the_shifts": "The blank only adds HfO₂ to HfO₂, which should shift nothing, yet its vacuum step lies 0.26 ± 0.05 V from that of the stack with no layer, for an unknown cause. So the zero of these shifts is unsure by about that much, and those from the blank were mostly more negative than the measured ones.", "threshold_shift_of_all_cells_V": {"mean": -0.613, "standard_error": 0.095, "cells": 127, "mean_from_the_stack_with_no_layer": -0.352}, "r2SCAN": {"vacuum_step_hafnia_less_silica_eV": -0.798, "slab_gap_eV": 3.836, "highest_filled_state_shares": {"O": 0.39, "Si": 0.0, "Hf": 0.02, "B": 0.01, "Ag": 0.58}, "lowest_empty_state_shares": {"O": 0.48, "Si": 0.02, "Hf": 0.24, "B": 0.02, "Ag": 0.23}, "threshold_shift_V": 0.024, "largest_force_left_eV_per_angstrom": 0.078, "dopants": {"Ag": {"effective_coordination_number": 3.67, "oxygen_bond_angstrom": 2.368, "share_of_its_oxygens_on_Si": 0.38, "share_of_its_oxygens_on_Hf": 1.0}, "B": {"effective_coordination_number": 3.1, "oxygen_bond_angstrom": 1.388, "share_of_its_oxygens_on_Si": 0.12, "share_of_its_oxygens_on_Hf": 0.81}}, "Si_O_Si_bridges": 43, "oxygens_on_one_Si": 10, "O_O_bonds": 0}, "structure_from_the_learned_potentials": {"cell_angstrom": [10.5, 10.5, 29.0], "elements": "O O O O O O Si O O O O Si O Si O O O O O O Si Si O O O Si O O Si Si O O Si O O O Si Si O O O Si O Si O Si O O O O O Si Si Si O O Si Si O Si O Si O Si O O O Si O O O Si O O O Hf O O O Hf Hf Hf O O O Hf Hf O O O O O O O O O O O Hf O O Hf O Hf O Hf O O Hf Hf O O Hf O O Hf Hf Hf O O O O O Hf Hf Hf O O O O O O Hf O O O Hf Hf O O Hf Hf O O B Ag O B O O O O O B B Ag O B O O O B", "tags": "100011010110110101000100011010111101001101001011100110001101101100100010121122221211212212122221111112212112212121122112222121111212211211122212111111111111111111", "positions_angstrom": [[1.631, 6.954, 12.719], [0.661, 9.747, 8.425], [6.392, 0.08, 6.16], [7.056, 6.276, 8.05], [9.24, 0.977, 12.072], [6.629, 4.377, 9.921], [3.548, 4.322, 8.672], [1.065, 1.082, 13.54], [1.014, 5.761, 5.802], [1.973, 8.666, 10.571], [0.284, 9.118, 12.723], [2.032, 4.522, 6.101], [4.198, 6.599, 11.96], [6.621, 9.324, 10.17], [0.21, 8.219, 6.307], [8.667, 2.023, 9.694], [8.786, 9.761, 7.15], [3.621, 5.317, 9.908], [6.623, 9.384, 8.575], [3.448, 2.837, 9.319], [7.683, 5.137, 8.981], [4.904, 8.02, 12.114], [4.848, 4.446, 7.703], [6.923, 8.059, 6.225], [3.56, 4.6, 5.449], [10.297, 6.17, 9.784], [7.38, 5.226, 12.325], [0.083, 6.417, 8.214], [1.66, 10.022, 9.709], [8.781, 2.547, 8.175], [7.734, 8.25, 10.578], [5.015, 4.094, 11.91], [0.858, 0.447, 15.023], [2.096, 9.938, 15.52], [0.452, 0.403, 6.047], [0.574, 2.777, 11.626], [10.4, 6.648, 6.604], [6.131, 1.59, 6.728], [0.712, 5.012, 10.396], [9.962, 10.097, 14.968], [1.228, 3.154, 5.652], [0.942, 4.305, 11.863], [7.602, 1.926, 7.287], [0.953, 1.858, 6.613], [10.285, 7.391, 10.881], [5.069, 4.354, 6.096], [8.726, 5.802, 10.034], [5.175, 8.82, 10.726], [7.219, 2.636, 11.823], [2.431, 1.623, 7.223], [10.278, 2.245, 7.667], [0.345, 1.256, 12.062], [8.038, 1.459, 11.089], [3.51, 1.493, 8.415], [5.62, 2.829, 5.776], [5.017, 1.381, 7.881], [10.062, 8.706, 14.149], [6.58, 4.079, 11.541], [8.871, 6.285, 6.117], [3.824, 5.114, 11.514], [0.967, 0.47, 10.799], [7.275, 6.494, 6.459], [2.526, 4.446, 12.196], [1.044, 8.043, 11.757], [2.263, 4.556, 7.713], [8.531, 4.134, 8.043], [6.999, 0.272, 10.785], [10.399, 9.663, 6.98], [6.222, 5.468, 5.704], [3.064, 0.186, 9.224], [3.913, 4.129, 16.718], [7.186, 9.444, 7.039], [6.844, 0.078, 16.023], [4.062, 10.407, 23.538], [0.579, 9.12, 18.786], [9.44, 7.882, 19.361], [9.298, 2.76, 21.537], [7.558, 7.967, 23.493], [7.564, 10.41, 23.541], [5.809, 4.008, 23.121], [5.893, 3.614, 16.103], [7.561, 1.35, 22.016], [10.079, 4.172, 18.318], [7.4, 1.568, 19.852], [4.059, 2.714, 23.488], [1.043, 5.998, 14.474], [4.064, 6.594, 22.015], [9.311, 0.23, 21.727], [6.018, 2.199, 17.672], [4.058, 5.157, 23.546], [8.061, 9.192, 18.752], [2.304, 2.754, 21.536], [0.564, 5.154, 23.551], [9.306, 8.008, 21.535], [5.813, 0.231, 21.724], [5.342, 4.775, 18.446], [9.267, 6.384, 17.851], [4.236, 1.49, 19.904], [0.587, 0.594, 18.2], [6.069, 2.076, 14.911], [9.142, 1.276, 17.961], [5.814, 9.259, 23.113], [5.807, 2.758, 21.533], [8.038, 7.057, 12.075], [7.559, 5.159, 23.55], [7.174, 0.414, 17.965], [0.41, 7.732, 15.086], [0.554, 2.712, 23.491], [9.308, 4.009, 23.125], [5.943, 8.243, 19.371], [5.813, 5.478, 21.731], [0.741, 1.435, 16.267], [7.561, 6.597, 22.021], [5.994, 7.173, 17.639], [7.543, 4.113, 19.554], [2.315, 9.256, 23.113], [0.565, 6.591, 22.018], [5.773, 2.996, 19.495], [5.196, 0.003, 14.304], [2.32, 8.003, 21.529], [7.554, 2.716, 23.493], [4.068, 7.965, 23.486], [9.312, 5.482, 21.738], [2.3, 7.51, 19.122], [4.061, 1.345, 22.013], [9.151, 2.762, 19.4], [0.626, 6.716, 19.863], [5.561, 9.961, 18.656], [0.292, 1.581, 19.885], [0.569, 7.962, 23.485], [8.723, 7.902, 13.765], [2.312, 5.476, 21.728], [9.312, 9.261, 23.118], [7.584, 6.886, 19.871], [0.08, 4.852, 13.108], [0.562, 10.403, 23.544], [7.285, 5.59, 18.166], [4.151, 6.398, 16.365], [3.076, 5.772, 18.131], [2.309, 0.228, 21.725], [0.56, 1.344, 22.018], [2.31, 4.008, 23.121], [4.128, 7.397, 19.856], [5.814, 8.007, 21.529], [3.862, 4.521, 18.121], [1.751, 3.423, 16.412], [2.887, 5.999, 15.007], [6.071, 0.725, 15.11], [2.721, 8.222, 17.21], [0.276, 5.243, 16.301], [6.326, 7.771, 12.84], [7.62, 4.313, 16.723], [5.647, 5.553, 15.425], [3.292, 2.068, 19.097], [10.079, 5.233, 17.456], [6.943, 7.46, 15.24], [4.107, 8.677, 15.465], [2.885, 8.994, 16.089], [3.563, 3.465, 19.052], [3.975, 8.912, 13.106], [2.421, 1.41, 18.337], [4.453, 9.398, 14.271]]}, "structure_after_r2SCAN": {"cell_angstrom": [10.5, 10.5, 29.0], "elements": "O O O O O O Si O O O O Si O Si O O O O O O Si Si O O O Si O O Si Si O O Si O O O Si Si O O O Si O Si O Si O O O O O Si Si Si O O Si Si O Si O Si O Si O O O Si O O O Si O O O Hf O O O Hf Hf Hf O O O Hf Hf O O O O O O O O O O O Hf O O Hf O Hf O Hf O O Hf Hf O O Hf O O Hf Hf Hf O O O O O Hf Hf Hf O O O O O O Hf O O O Hf Hf O O Hf Hf O O B Ag O B O O O O O B B Ag O B O O O B", "tags": "100011010110110101000100011010111101001101001011100110001101101100100010121122221211212212122221111112212112212121122112222121111212211211122212111111111111111111", "positions_angstrom": [[1.713, 7.084, 12.649], [0.661, 9.747, 8.425], [6.392, 0.08, 6.16], [7.056, 6.276, 8.05], [9.268, 1.042, 12.072], [6.624, 4.396, 9.923], [3.548, 4.322, 8.672], [1.17, 1.203, 13.411], [1.014, 5.761, 5.802], [1.973, 8.737, 10.528], [0.332, 9.243, 12.64], [2.032, 4.522, 6.101], [4.217, 6.661, 11.959], [6.669, 9.302, 10.166], [0.21, 8.219, 6.307], [8.667, 2.029, 9.692], [8.786, 9.761, 7.15], [3.634, 5.323, 9.911], [6.623, 9.384, 8.575], [3.448, 2.837, 9.319], [7.683, 5.137, 8.981], [4.971, 8.056, 12.115], [4.848, 4.446, 7.703], [6.923, 8.059, 6.225], [3.56, 4.6, 5.449], [10.304, 6.207, 9.783], [7.43, 5.226, 12.317], [0.083, 6.417, 8.214], [1.645, 10.08, 9.684], [8.781, 2.547, 8.175], [7.765, 8.202, 10.553], [5.029, 4.149, 11.926], [1.013, 0.604, 14.907], [2.284, 10.123, 15.322], [0.452, 0.403, 6.047], [0.514, 2.912, 11.604], [10.4, 6.648, 6.604], [6.131, 1.59, 6.728], [0.778, 5.108, 10.397], [10.107, 10.261, 14.91], [1.228, 3.154, 5.652], [0.954, 4.416, 11.874], [7.602, 1.926, 7.287], [0.953, 1.858, 6.613], [10.285, 7.444, 10.865], [5.069, 4.354, 6.096], [8.75, 5.789, 10.03], [5.219, 8.812, 10.702], [7.194, 2.632, 11.801], [2.431, 1.623, 7.223], [10.278, 2.245, 7.667], [0.362, 1.37, 11.992], [8.047, 1.471, 11.088], [3.51, 1.493, 8.415], [5.62, 2.829, 5.776], [5.017, 1.381, 7.881], [10.144, 8.867, 14.085], [6.593, 4.098, 11.544], [8.871, 6.285, 6.117], [3.845, 5.172, 11.522], [0.954, 0.601, 10.705], [7.275, 6.494, 6.459], [2.54, 4.529, 12.238], [1.052, 8.128, 11.7], [2.263, 4.556, 7.713], [8.531, 4.134, 8.043], [7.064, 0.236, 10.801], [10.399, 9.663, 6.98], [6.222, 5.468, 5.704], [3.064, 0.186, 9.224], [4.117, 4.459, 16.613], [7.186, 9.444, 7.039], [7.069, 0.435, 15.872], [4.302, 10.811, 23.412], [0.804, 9.497, 18.68], [9.677, 8.24, 19.231], [9.539, 3.164, 21.411], [7.798, 8.371, 23.367], [7.804, 10.813, 23.415], [6.05, 4.412, 22.995], [6.102, 3.949, 15.972], [7.801, 1.753, 21.89], [10.307, 4.536, 18.292], [7.624, 1.926, 19.72], [4.3, 3.118, 23.362], [1.206, 6.177, 14.416], [4.305, 6.998, 21.889], [9.552, 0.634, 21.601], [6.27, 2.552, 17.544], [4.299, 5.561, 23.42], [8.3, 9.547, 18.602], [2.545, 3.158, 21.41], [0.805, 5.558, 23.424], [9.546, 8.412, 21.409], [6.054, 0.635, 21.598], [5.57, 5.126, 18.303], [9.514, 6.721, 17.732], [4.455, 1.841, 19.775], [0.813, 0.945, 18.097], [6.184, 2.388, 14.778], [9.382, 1.638, 17.841], [6.054, 9.663, 22.987], [6.047, 3.161, 21.407], [8.098, 7.066, 12.087], [7.8, 5.562, 23.424], [7.416, 0.769, 17.814], [0.492, 7.883, 15.007], [0.795, 3.116, 23.365], [9.548, 4.412, 22.999], [6.194, 8.615, 19.236], [6.053, 5.882, 21.605], [0.961, 1.635, 16.119], [7.801, 7.001, 21.895], [6.245, 7.522, 17.511], [7.758, 4.465, 19.428], [2.555, 9.66, 22.987], [0.805, 6.995, 21.892], [5.989, 3.35, 19.361], [5.452, 0.248, 14.126], [2.561, 8.407, 21.403], [7.794, 3.119, 23.367], [4.308, 8.368, 23.36], [9.553, 5.886, 21.612], [2.543, 7.857, 19.011], [4.301, 1.749, 21.887], [9.373, 3.106, 19.295], [0.858, 7.096, 19.747], [5.806, 10.328, 18.514], [0.532, 1.95, 19.767], [0.81, 8.366, 23.359], [8.791, 8.079, 13.707], [2.553, 5.88, 21.602], [9.552, 9.664, 22.992], [7.825, 7.257, 19.745], [0.116, 5.036, 13.1], [0.803, 10.807, 23.418], [7.523, 5.93, 18.051], [4.366, 6.726, 16.25], [3.294, 6.113, 18.038], [2.55, 0.632, 21.598], [0.8, 1.748, 21.892], [2.551, 4.411, 22.995], [4.378, 7.766, 19.725], [6.054, 8.41, 21.403], [4.08, 4.872, 18.007], [1.977, 3.648, 16.325], [3.053, 6.377, 14.938], [6.263, 1.037, 14.953], [2.938, 8.56, 17.123], [0.519, 5.483, 16.25], [6.398, 7.774, 12.815], [7.828, 4.679, 16.583], [5.825, 5.875, 15.29], [3.515, 2.436, 18.976], [10.315, 5.56, 17.396], [7.191, 7.84, 15.317], [4.382, 9.015, 15.426], [3.116, 9.279, 15.977], [3.796, 3.827, 18.953], [4.151, 9.061, 13.087], [2.643, 1.797, 18.194], [4.695, 9.65, 14.178]]}, "run_times": ["melt and quench of 2 cells with the learned potential PET-MAD, 64 runs (162 atoms): 2,825 to 5,617 s each on 4 vCPUs (AMD EPYC, Intel Xeon).", "r²SCAN relaxation, 127 runs (162 atoms): 125 to 1,172 s each on 16 vCPUs (AMD EPYC, Intel Xeon).", "HSE06 single point, 4 runs (162 atoms): 470 to 717 s each on 16 vCPUs (AMD EPYC, Intel Xeon)."]}